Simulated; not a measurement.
{"material": "amorphous La₅₄Ti₄₆ oxide", "nominal_atomic_percent": {"La": 19.78, "O": 63.37, "Ti": 16.85}, "how_its_cells_were_made": "The learned potential PET-MAD-S 1.6 cooled 6 melts of about 101 atoms (starting temperature 3400 to 4100 K) at 74 to 250 K/ps, with its pressure corrected to DFT's, to 45% of their starting temperature, and then to 300 K in a few ps. VASP, in r²SCAN+rVV10 without spin, then relaxed each glass's atoms and volume at 0 K. Springs kept the hot anions from pairing. So fast a quench leaves more disorder than a real glass has, and the composition may really crystallise or unmix.", "cell": "Number 3 of 6. One cell's values scatter about the glass's.", "atoms_in_the_cell": {"La": 20, "O": 64, "Ti": 17}, "structure": {"method": "A learned potential's quench, last relaxed in r²SCAN+rVV10 by our DFT code.", "cubic_cell_side_angstrom": 11.251, "positions_angstrom": {"La": [[9.6, 4.28, 3.77], [4.89, 8.18, 2.04], [3.49, 6.24, 6.72], [3.4, 2.18, 0.37], [6.2, 0.31, 10.77], [9.16, 6.36, 0.55], [9.06, 2.58, 0.2], [3.38, 9.48, 9.08], [5.91, 0.47, 3.38], [1.53, 10.29, 4.12], [6.23, 3.95, 1.91], [1.46, 2.54, 6.0], [8.75, 8.58, 5.7], [6.49, 7.06, 9.18], [8.49, 9.73, 1.67], [2.36, 5.22, 3.28], [8.63, 1.48, 6.95], [9.58, 4.73, 8.36], [0.73, 7.22, 9.04], [0.26, 10.49, 0.01]], "O": [[0.73, 8.87, 2.24], [8.31, 2.82, 8.99], [9.64, 1.87, 4.81], [1.86, 5.98, 11.07], [1.52, 3.39, 1.65], [2.41, 2.11, 8.17], [10.93, 2.45, 7.96], [10.5, 9.36, 9.23], [9.07, 4.03, 6.24], [10.32, 2.55, 2.29], [4.97, 8.37, 7.05], [3.95, 1.84, 6.15], [5.12, 1.28, 1.39], [6.59, 8.32, 4.07], [1.13, 0.05, 6.21], [0.31, 6.16, 2.24], [1.63, 6.87, 5.06], [4.16, 9.94, 4.1], [10.56, 4.62, 10.7], [8.28, 10.8, 3.77], [2.86, 7.14, 2.06], [1.45, 8.92, 7.61], [3.98, 0.63, 9.9], [7.44, 11.19, 8.55], [4.94, 2.8, 3.61], [4.01, 4.53, 0.76], [5.99, 6.23, 2.51], [1.78, 3.44, 10.14], [0.47, 4.43, 4.85], [9.79, 10.59, 7.03], [5.05, 4.99, 9.46], [8.19, 8.35, 10.6], [5.66, 9.46, 9.51], [10.11, 6.51, 4.67], [2.1, 8.88, 11.04], [1.4, 1.45, 3.83], [11.03, 7.65, 11.22], [10.6, 0.08, 2.26], [5.0, 7.1, 11.14], [4.48, 7.19, 4.65], [6.28, 10.1, 1.52], [9.24, 7.76, 2.54], [6.63, 2.88, 11.01], [7.77, 8.71, 7.95], [6.64, 2.73, 5.94], [5.39, 5.05, 5.77], [11.21, 1.68, 10.86], [7.17, 4.98, 7.86], [7.81, 1.66, 2.28], [3.22, 6.97, 9.01], [8.53, 4.42, 1.6], [7.48, 6.57, 5.75], [6.56, 10.17, 5.88], [4.6, 10.96, 7.55], [1.06, 0.04, 9.06], [3.12, 4.18, 5.27], [1.86, 0.55, 1.28], [7.81, 5.32, 10.19], [10.35, 6.78, 7.3], [1.27, 5.35, 7.38], [10.89, 9.03, 4.6], [8.84, 10.95, 10.86], [5.54, 2.44, 8.54], [7.27, 4.68, 4.1]], "Ti": [[6.63, 3.74, 9.37], [0.72, 1.67, 2.2], [7.29, 4.5, 6.08], [4.79, 3.23, 5.32], [5.21, 8.92, 5.23], [6.26, 10.02, 7.73], [8.74, 9.66, 9.39], [4.14, 1.42, 8.05], [0.98, 4.41, 0.13], [1.39, 7.63, 1.01], [6.25, 6.37, 4.38], [3.89, 5.81, 10.62], [10.84, 7.62, 3.37], [0.84, 1.94, 9.22], [0.3, 5.99, 5.91], [9.27, 1.04, 3.28], [0.31, 10.38, 7.55]]}}, "density": {"method": "The volume that VASP's r²SCAN+rVV10 gave after the learned potential's quench.", "known_error": "It was 4% from the measured density (root mean square) in 45 oxide glasses and dense films.", "g_per_cm3": 5.38}, "thermal_conductivity": {"method": "Calculated by the harmonic theory of Allen and Feldman, in r²SCAN+rVV10 without spin, by our plane-wave PAW DFT code. That relaxed the cell's atoms again at its volume, to 0.003 eV/Å, and found its force constants by perturbation theory, at 500 eV and Γ. They were interpolated to 4×4×4 wavevectors, with the long-ranged forces of the Born charges. A mode's diffusivity sums its couplings to the others by the heat flux, and we gave that sum's delta function a Gaussian's standard deviation of 1 meV, which is four spacings of the lower half of the modes. The modes have Bose–Einstein statistics, and the structure is frozen at every temperature. Anharmonicity, the long free paths of sound waves, any electrons' heat and a film's interfaces are left out.", "known_error": "It usually reads low, and it failed its check on films. For about 55 bulk oxide glasses at room temperature, it gave a median 0.8 of the measured value, and 0.65 to 1.1 for eight in ten. About a quarter of those were measured as diffusivities, which we multiplied by our own heat capacities. For 19 oxide and nitride films the median was 0.8 too, but that range was 0.5 to 1.6, and it predicted the changes between one laboratory's films no better than assuming none. In–Zn and In–Ga–Zn oxides read 0.45 to 0.75, and no oxide of Hf or Zr could be checked. Other temperatures are nearly unchecked, and the cold values can be much lower still, as Si₃N₄'s was at 100 K.", "cautions": ["Some of these results are doubtful; see the notes after them."], "at_300_k_w_per_m_k": 0.784, "along_x_y_and_z_at_300_k_w_per_m_k": [0.756, 0.754, 0.842], "by_temperature_w_per_m_k": {"100 K": 0.405, "150 K": 0.549, "200 K": 0.655, "250 K": 0.731, "300 K": 0.784, "400 K": 0.85, "500 K": 0.887, "600 K": 0.909}, "notes_on_the_results": {"cautions": ["In this cell, some interpolated modes away from Γ are imaginary, and are left out."]}}, "dielectric_response": {"method": "Perturbation theory in r²SCAN+rVV10 by our DFT code, on a shifted 2×2×2 mesh, with the ions' part from the harmonic modes at Γ. One soft mode can dominate that part in a cell.", "known_error": "These weren't themselves checked against measurements. In 356 oxide cells both constants were a median 2% above those of a method in VASP, whose static constant erred by about 25% against measured oxides. That one was 1.6 to 1.8 times too high for five of nine films with much La or Zr, and only 0.4 to 0.6 of the four highest measured constants, those of Nb₂O₅, SrTa₂O₆, LaLuO₃ and a bismuth borate.", "electronic_dielectric_constant": 4.57, "static_dielectric_constant": 26.8, "mean_born_charges_e": {"La": 4.28, "O": -2.54, "Ti": 4.54}}, "notes_on_the_results": {"remarks": ["1 of the 6 melts showed Bragg peaks at first, and ended amorphous only when cooled again, faster."]}, "run_times": ["r²SCAN+rVV10 relaxation, perturbation theory with a field and Allen–Feldman sums in our DFT code (101 atoms): 665 s on 16 vCPUs (AMD EPYC)."]}